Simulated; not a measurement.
{"formula": "TiO2", "space_group": "P4_2/mnm", "property": "point defect", "of": {"defect": "Ce on Ti's site"}, "method": {"name": "DD-RSH-CAM supercell at one k-point, with the atoms relaxed from where r²SCAN left them after a search in PBEsol, and corrected for its size", "program": "VASP 6.6.1, with our DFT code for the band gap and the permittivities, and pydefect 0.10.1 for the correction", "known_error": "Levels of a 4f shell weren't checked against measurement, but in r²SCAN Eu's lay 1.1 and 2.9 eV nearer the valence band, in two crystals, than an empirical model of spectra puts them; those tests had no relaxation in the hybrid. This method failed a later check on impurities of many sorts, though it would have passed without the cases in Ge. It missed 6 of 24 measured levels, and we allowed at most a fifth. With each missed one put at a band edge, it was off by 19% of the gap on average, and a guess of mid-gap by 28%. That leaves out 82 more, which it hadn't settled or hadn't been run for. Of the 17 in hosts other than Ge it missed 3, and was off by 14%, against that guess's 25%."}, "notes": ["Charges from +2 to −2 were calculated, in a supercell of 78 atoms whose images lie 9.7 Å apart. There, at one mean-value k-point, away from Γ, VASP relaxed 22 defect structures with PBEsol, and then, with r²SCAN, the best at each charge that the defect held. A relaxation stops, often at its first step in the second functional, once it is predicted to gain under 4 meV more in the first or 8 meV in the second, and that gain is counted. One that runs out of steps may have up to 50 meV left. The size correction (after Kumagai and Oba) uses a static permittivity of over 200.", "An electron that might trap itself beside it wasn't sought.", "The remaining notes are on the crystal's structure and ground state.", "A real form can lie above another if it is made at high pressure or temperature. DFT can also misrank two forms, as r²SCAN puts rutile above anatase, and hcp Co above bcc.", "The gap in r²SCAN is typically 20 to 30% too narrow, by our tests."], "caution": "Some of these results are doubtful; see the notes after them.", "structure": {"cell": {"a": 4.597, "c": 2.954}, "sites": [["Ti", "2a", 0, 0, 0], ["O", "4f", 0.3046, 0.3046, 0]], "relaxed_in": "r²SCAN", "starting_structure": "a measured one from the Crystallography Open Database"}, "values": {"stable_charges": null, "transition_levels": null}, "ground_state": {"method": "r²SCAN", "program": "our DFT code", "energy_above_hull_meV_per_atom": 14, "magnetic_order": "none"}, "notes_on_the_results": {"notes": ["VASP then relaxed the perfect cell and three of the defect's structures in DD-RSH-CAM, on the same lattice. The perfect cell's atoms moved by up to 0.01 Å, which gained 0.06 eV, and the defect's structures were given the same moves beforehand. The valence-band top is the perfect cell's highest level, moved by r²SCAN's step from its k-point to the true top. The gap of 4.07 eV is DD-RSH-CAM's by our DFT code on r²SCAN's structure, plus the 0.02 eV by which relaxing widened it at the cell's k-point. DD-RSH-CAM's share of exact exchange falls from 100% at short range to 14% at long range, which is the inverse of the crystal's electronic permittivity, and is half way between at 0.3 Å. Where a band edge is made of d levels whose shell isn't full, DD-RSH-CAM's gap can be far too wide: by 1 to 3 eV in the monoxides from MnO to NiO (Liu et al., 2020, J. Phys.: Condens. Matter 32, 015502). In our tests it is 0.7 eV too wide in TiO₂, whose shell is empty, and in LiCoO₂, whose cobalt has no moment, it is 6.5 eV where HSE06 gives 4.2.", "With r²SCAN, VASP also ran the states that are stable or nearly so in a larger supercell, of 192 atoms whose images lie 13.0 Å apart, but at a charge of +1, a carrier that was held in the first cell didn't stay localised there. So they all keep the first cell's energies, of which that state's is less sure than usual.", "Its levels in DD-RSH-CAM aren't settled, since not every run finished soundly.", "Counting from the valence-band top, the study from r²SCAN's energies, in HSE06's gap of 3.4 eV, has (+2/0) unsettled at 0.08 eV.", "These further numbers aren't settled. By DD-RSH-CAM's own states, at +2 and 0, (+2/0) lies 0.63 eV above the valence-band top.", "This defect has settled charges or levels only in r²SCAN, so no other functional confirms them.", "Across a series of dopants on Ti's site in this crystal, r²SCAN, HSE06 and DD-RSH-CAM mostly agree on the trend of the levels that all three give as values. Among 10 dopants, 41 pairs of those levels have the same charges and lie at least 5% of the gap apart in some functional, and all three put 37 of these pairs in the same order. That leaves out any level that one of them doesn't settle, on which they may agree less. On whether a dopant can turn positive, negative, both or neither anywhere in the gap, they agree for 12 of the 13 whose stable charges all three give.", "The remaining notes are on the crystal's structure and ground state.", "The crystal lies 14 meV per atom above another structure of this formula, a measured one (COD 7206075) in space group I4_1/amd."]}, "run_times": {"this_property": ["Our DFT code, r²SCAN DFPT permittivity and Born charges with their ground state (6 atoms, 216 k-points, further k-points of its own for the field's response): 11 s on 4 vCPUs (AMD EPYC).", "Our DFT code, RPA@r²SCAN dielectric matrix at one q-point with its ground state (6 atoms, 8 k-points, 560 empty bands, 150 eV screening cutoff): 6 s on 4 vCPUs (AMD EPYC).", "Our DFT code, DD-RSH-CAM single point (6 atoms, 200 k-points): 11 s on 16 vCPUs (AMD EPYC).", "Our DFT code, DD-RSH-CAM's screened stand-in single point with band energies (6 atoms, 200 k-points, bands at 3 k-points): 23 s on 16 vCPUs (AMD EPYC).", "Our DFT code, r²SCAN single point (6 atoms, 144 k-points): 5 s on 4 vCPUs (AMD EPYC).", "Our DFT code, HSE06 single point with band energies (6 atoms, 200 k-points, bands at 3 k-points): 17 s on 16 vCPUs (AMD EPYC).", "Our DFT code, r²SCAN single point with band energies (6 atoms, 490 k-points, bands at 4 k-points): 9 s on 4 vCPUs (Intel Xeon).", "Our DFT code, r²SCAN DFPT Γ-point phonons, permittivity and Born charges with their ground state (6 atoms, 216 k-points, further k-points of its own for the field's response): 23 s on 4 vCPUs (AMD EPYC).", "Our DFT code, r²SCAN DFPT Γ-point phonons with their ground state (6 atoms, 882 k-points): 14 s on 16 vCPUs (AMD EPYC).", "pydefect, finite-size charge corrections, 28 runs: 2 to 3 s each on 4 vCPUs, summing to 73 s.", "Its runs, timed or not, include those on the perfect crystal, and the semilocal search for the defect's structures."]}}